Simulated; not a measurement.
{"formula": "Ba3Sb2S7", "space_group": "C2/c", "property": "relaxed structure and formation energy", "method": {"name": "r²SCAN+rVV10", "program": "dft", "known_error": "On compounds with a large volume per atom in our tests, it missed measured formation enthalpies by 0.06 eV per atom and volumes by 1.7% on average. Its competing phases and elements may have used any of our builds. Put on one zero, their energies agreed within 0.13 meV per atom in nine of ten, but about one magnetic run in fifty ended in another state."}, "notes": ["A learned potential took the relaxation's first steps, and DFT finished it. No distortion of lower symmetry was looked for, except any that an order of spins or orbitals brings, so the crystal may be unstable against one.", "The values with spin–orbit coupling rest on a further run, with no atom moved. All the others leave it out.", "The hull is built from a list of measured and predicted phases of these elements, in the same method. Most of those were relaxed by a learned potential and then loosely by DFT, which in a few left the potential's cell as it was.", "A label such as Ba1 counts that element's sites, in the structure's order.", "The formation energy is relative to bcc Ba, rhombohedral Sb and orthorhombic S₈.", "Our list of phases has no other structure of this formula, so none was compared.", "The gap in r²SCAN+rVV10 is typically 20 to 30% too narrow, by our tests."], "structure": {"cell": {"a": 18.337, "b": 12.249, "c": 13.159, "beta": 110.14}, "sites": [["Ba", "8f", 0.0982, 0.0038, 0.1727], ["Ba", "8f", 0.1061, 0.4988, 0.1766], ["Ba", "8f", 0.131, 0.2551, 0.4428], ["Sb", "8f", 0.0836, 0.2769, 0.9079], ["Sb", "8f", 0.2304, 0.0283, 0.9897], ["S", "8f", 0.0523, 0.251, 0.6278], ["S", "8f", 0.0542, 0.2539, 0.1804], ["S", "8f", 0.0791, 0.4796, 0.9122], ["S", "8f", 0.0856, 0.0083, 0.9153], ["S", "8f", 0.1418, 0.2517, 0.1137], ["S", "8f", 0.2458, 0.1013, 0.6349], ["S", "8f", 0.2476, 0.1033, 0.362]], "relaxed_in": "r²SCAN+rVV10", "before_relaxation": {"source": "a calculated one from the Materials Project", "space_group": "C2/c", "cell": {"a": 18.621, "b": 12.438, "c": 13.41, "beta": 110.17}, "sites": [["Ba", "8f", 0.0983, 0.0041, 0.1728], ["Ba", "8f", 0.1065, 0.4986, 0.177], ["Ba", "8f", 0.1313, 0.2551, 0.4432], ["Sb", "8f", 0.0828, 0.2779, 0.909], ["Sb", "8f", 0.2294, 0.0274, 0.9891], ["S", "8f", 0.0524, 0.2512, 0.6279], ["S", "8f", 0.0541, 0.2541, 0.1804], ["S", "8f", 0.0787, 0.4785, 0.9122], ["S", "8f", 0.0859, 0.0077, 0.9154], ["S", "8f", 0.1406, 0.2519, 0.1134], ["S", "8f", 0.2454, 0.1005, 0.6337], ["S", "8f", 0.2473, 0.1026, 0.3626]]}}, "values": {"formation_energy_eV_per_atom": -1.465, "energy_above_hull_meV_per_atom": 0, "cohesive_energy_eV_per_atom": 4.28, "band_gap_eV": 2.15, "gap_is_direct": false, "least_direct_gap_eV": 2.2, "density_g_per_cm3": 4.21, "volume_Å3_per_atom": 28.9, "magnetic_order": "none", "formation_energy_with_spin_orbit_eV_per_atom": -1.461, "band_gap_with_spin_orbit_eV": 2.14, "least_direct_gap_with_spin_orbit_eV": 2.19, "dimensions_of_bonding": 3, "is_polar": false, "nearest_neighbours_Å": {"S–S": 2.08, "Sb–S": 2.39, "Ba–S": 3.15}, "neighbours": {"Ba1 and Ba2": "8 S at 3.15 to 3.35 Å", "Ba3": "9 S at 3.22 to 3.37 Å", "Sb1 and Sb2": "4 S (3 at 2.39 to 2.56 and 1 at 3.28 to 3.29 Å) [SbS₃ trigonal pyramid; more S from 3.54 Å]", "S1": "1 Sb at 2.39 Å and 3 Ba (1 at 3.22 and 2 at 3.23 Å)", "S2": "1 S at 2.08 Å and 4 Ba at 3.15 to 3.25 Å", "S3 and S4": "2 Sb (1 at 2.49 to 2.51 and 1 at 3.28 to 3.29 Å) and 4 Ba at 3.17 to 3.37 Å", "S5": "1 S at 2.08 Å, 1 Sb at 2.56 Å (S–S–Sb 110°) and 2 Ba at 3.26 and 3.30 Å", "S6 and S7": "1 Sb at 2.42 to 2.43 Å and 4 Ba at 3.17 to 3.29 Å"}, "shortest_distances_of_other_pairs_Å": {"Ba–Sb": 3.87, "Sb–Sb": 3.96}, "lowest_mixture_of_other_formulas": [{"formula": "Ba8Sb6S17", "space_group": "P2/c", "share_of_atoms": 0.775, "formation_energy_eV_per_atom": -1.506, "structure_is_from": "the Materials Project"}, {"formula": "BaS3", "space_group": "P-42_1m", "share_of_atoms": 0.167, "formation_energy_eV_per_atom": -1.321, "structure_is_from": "the Materials Project"}, {"formula": "BaSb2S4", "space_group": "P2_1/c", "share_of_atoms": 0.058, "formation_energy_eV_per_atom": -1.015, "structure_is_from": "the Materials Project"}], "energy_above_that_mixture_meV_per_atom": -18}, "notes_on_the_results": {"notes": ["Through their 8 S, Ba1 and Ba2 each share faces with 2 Ba, edges with 5 Ba and 4 Sb, and corners with 5 Ba and 2 Sb. Through its 9 S, Ba3 shares faces with 5 Ba and 2 Sb, edges with 3 Ba, and corners with 4 Ba and 3 Sb. Through its 4 S, Sb1 shares edges with 4 Ba, and corners with 5 Ba and 2 Sb (Sb–S–Sb 85 to 87°). Through its 4 S, Sb2 shares faces with 2 Ba, edges with 4 Ba, and corners with 2 Ba and 2 Sb (Sb–S–Sb 85 to 87°).", "The relaxed crystal is itself among the listed phases, one from the Materials Project, and the Materials Project or the COD lists a sample in its space group.", "No moments survive from a start with parallel spins.", "The band gap is indirect, from a point near k = (0.33, 0.33, 0) to a point near k = (0.5, 0, 0.28). At their nearest, the two edges' k-points lie 0.24 Å⁻¹ apart. The least direct gap lies at a point near k = (0.4, 0.08, 0.29). Here k is in the reciprocal axes of the conventional cell."]}, "run_times": {"relaxation_and_ground_state": ["The learned potential PET-MAD, first guess at the structure, which DFT may not use (48 atoms): 12 s on 4 vCPUs (AMD EPYC).", "r²SCAN+rVV10 single point, 3 runs (48 atoms): from 12 s (9 k-points) to 25 s (30 k-points) on 16 vCPUs (AMD EPYC), summing to 58 s.", "r²SCAN+rVV10 relaxation (48 atoms, 9 k-points, 7 steps): 25 s on 16 vCPUs (AMD EPYC).", "r²SCAN+rVV10 single point with band energies, 3 runs (48 atoms, 9 k-points): from 41 s (bands at 40 k-points) to 43 s (bands at 34 k-points) on 16 vCPUs (AMD EPYC), summing to 2.1 min.", "r²SCAN+rVV10+SOC single point with band energies (48 atoms, 9 k-points, bands at 13 k-points): 74 s on 16 vCPUs (AMD EPYC).", "Together these used 76 vCPU-minutes."]}}